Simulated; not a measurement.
{"series": "Ions by the loss of H from aldehydes and ketones, in the gas", "what_changes": "the groups on the carbonyl", "about": "These values are gathered from the members' own records, and the series may have further members that aren't given here. A pair of members is compared in the methods that have both. The methods disagree on it if two put it in opposite orders, each by more than any stated margin, and it's otherwise too close to tell if one is within that margin. Signs are counted likewise. A percentage is null where the mean size is within the margin. Agreement between methods doesn't show that they're right.", "quantities": [{"quantity": "the threshold at 0 K of dissociative attachment, with the electron on what is lost, in eV", "methods_and_checks": ["A threshold is the least energy that an electron has to bring for the parts at rest, with no barrier or resonance calculated, and a negative one means that the step gives out energy. Single points in PySCF, in a triple-zeta basis with diffuse functions (quadruple zeta for CCSD(T)), on ωB97X-D3(BJ) structures, with a shared spin–orbit shift and, unless the value is vertical, zero-point energy. A member may never have been made. Each ion has the lowest form that any start reached. Other isomers weren't searched for, and may lie lower. Thresholds of attachment aren't checked against measurements."], "members": [{"member": "e⁻ + HCHO → HCO + H⁻", "ωB97M-V": 2.95, "PBE0-D3(BJ)": 3.03, "r²SCAN-D4": 2.88, "B2GP-PLYP-D3(BJ)": 3.12, "CCSD(T)": 3.01}, {"member": "e⁻ + CH2=C=O → CHCO + H⁻", "ωB97M-V": 3.75, "PBE0-D3(BJ)": 3.8, "r²SCAN-D4": 3.62, "B2GP-PLYP-D3(BJ)": 3.94, "CCSD(T)": 3.79}, {"member": "e⁻ + MeCHO → CH2CHO + H⁻", "ωB97M-V": 3.27, "PBE0-D3(BJ)": 3.3, "r²SCAN-D4": 3.13, "B2GP-PLYP-D3(BJ)": 3.5, "CCSD(T)": 3.34}, {"member": "e⁻ + MeCHO → CH3CO + H⁻", "ωB97M-V": 3.0, "PBE0-D3(BJ)": 3.07, "r²SCAN-D4": 2.93, "B2GP-PLYP-D3(BJ)": 3.16, "CCSD(T)": 3.05}, {"member": "e⁻ + CF3CHO → CF3CO + H⁻", "ωB97M-V": 3.13, "PBE0-D3(BJ)": 3.2, "r²SCAN-D4": 3.06, "B2GP-PLYP-D3(BJ)": 3.31, "CCSD(T)": 3.2}, {"member": "e⁻ + EtCHO → CH2CH2CHO + H⁻", "ωB97M-V": 3.54, "PBE0-D3(BJ)": 3.57, "r²SCAN-D4": 3.4, "B2GP-PLYP-D3(BJ)": 3.71, "CCSD(T)": 3.59}, {"member": "e⁻ + EtCHO → CH3CH2CO + H⁻", "ωB97M-V": 3.01, "PBE0-D3(BJ)": 3.08, "r²SCAN-D4": 2.94, "B2GP-PLYP-D3(BJ)": 3.17, "CCSD(T)": 3.06}, {"member": "e⁻ + EtCHO → CH3CHCHO + H⁻", "ωB97M-V": 3.01, "PBE0-D3(BJ)": 3.02, "r²SCAN-D4": 2.85, "B2GP-PLYP-D3(BJ)": 3.25, "CCSD(T)": 3.12}, {"member": "e⁻ + nPrCHO → CH3CH2CH2CO + H⁻", "ωB97M-V": 2.98, "PBE0-D3(BJ)": 3.06, "r²SCAN-D4": 2.92, "B2GP-PLYP-D3(BJ)": 3.15, "CCSD(T)": 3.04}, {"member": "e⁻ + nPrCHO → CH3CH2CHCHO + H⁻", "ωB97M-V": 3.02, "PBE0-D3(BJ)": 3.04, "r²SCAN-D4": 2.87, "B2GP-PLYP-D3(BJ)": 3.25, "CCSD(T)": 3.13}, {"member": "e⁻ + tBuCHO → (CH3)3CCO + H⁻", "ωB97M-V": 3.0, "PBE0-D3(BJ)": 3.07, "r²SCAN-D4": 2.94, "B2GP-PLYP-D3(BJ)": 3.17, "CCSD(T)": 3.05}, {"member": "e⁻ + tBuCHO → CH3C(CH2)(CH3)CHO + H⁻", "ωB97M-V": 3.55, "PBE0-D3(BJ)": 3.56, "r²SCAN-D4": 3.38, "B2GP-PLYP-D3(BJ)": 3.72, "CCSD(T)": 3.59}, {"member": "e⁻ + PhCHO → C7H5O (SMILES O=[C]c1ccccc1) + H⁻", "ωB97M-V": 3.08, "PBE0-D3(BJ)": 3.15, "r²SCAN-D4": 3.01, "B2GP-PLYP-D3(BJ)": 3.25, "CCSD(T)": 3.13}, {"member": "e⁻ + Me2CO → CH3C(O)CH2 + H⁻", "ωB97M-V": 3.32, "PBE0-D3(BJ)": 3.35, "r²SCAN-D4": 3.19, "B2GP-PLYP-D3(BJ)": 3.53, "CCSD(T)": 3.38}, {"member": "e⁻ + CF3COMe → CF3C(O)CH2 + H⁻", "ωB97M-V": 3.3, "PBE0-D3(BJ)": 3.33, "r²SCAN-D4": 3.16, "B2GP-PLYP-D3(BJ)": 3.54, "CCSD(T)": 3.38}, {"member": "e⁻ + EtCOMe → CH3CH2C(O)CH2 + H⁻", "ωB97M-V": 3.31, "PBE0-D3(BJ)": 3.35, "r²SCAN-D4": 3.18, "B2GP-PLYP-D3(BJ)": 3.52, "CCSD(T)": 3.38}, {"member": "e⁻ + EtCOMe → CH3CHC(O)CH3 + H⁻", "ωB97M-V": 3.05, "PBE0-D3(BJ)": 3.07, "r²SCAN-D4": 2.9, "B2GP-PLYP-D3(BJ)": 3.27, "CCSD(T)": 3.16}, {"member": "e⁻ + cyclopentanone → C5H7O (SMILES O=C1[CH]CCC1) + H⁻", "ωB97M-V": 3.1, "PBE0-D3(BJ)": 3.11, "r²SCAN-D4": 2.94, "B2GP-PLYP-D3(BJ)": 3.32, "CCSD(T)": 3.19}, {"member": "e⁻ + cyclohexanone → C6H9O (SMILES O=C1[CH]CCCC1) + H⁻", "ωB97M-V": 3.06, "PBE0-D3(BJ)": 3.07, "r²SCAN-D4": 2.9, "B2GP-PLYP-D3(BJ)": 3.3, "CCSD(T)": 3.18}], "agreement": {"margin": 0.05, "all methods": {"on_each_member's_sign": {"agree": 19, "disagree": 0}, "on_each_pair's_order": {"agree": 113, "disagree": 8, "too_close_to_tell": 50}}, "PBE0-D3(BJ) against ωB97M-V": {"on_each_member's_sign": {"agree": 19, "disagree": 0}, "on_each_pair's_order": {"agree": 117, "disagree": 0, "too_close_to_tell": 54}, "mean_difference": 0.0421, "mean_absolute_difference_as_percent_of_the_mean_size": 1.3}, "r²SCAN-D4 against ωB97M-V": {"on_each_member's_sign": {"agree": 19, "disagree": 0}, "on_each_pair's_order": {"agree": 118, "disagree": 0, "too_close_to_tell": 53}, "mean_difference": -0.117, "mean_absolute_difference_as_percent_of_the_mean_size": 3.7, "mean_absolute_difference_in_changes_between_members_as_percent_of_their_mean_size": 18.6}, "B2GP-PLYP-D3(BJ) against ωB97M-V": {"on_each_member's_sign": {"agree": 19, "disagree": 0}, "on_each_pair's_order": {"agree": 125, "disagree": 0, "too_close_to_tell": 46}, "mean_difference": 0.197, "mean_absolute_difference_as_percent_of_the_mean_size": 6.2, "mean_absolute_difference_in_changes_between_members_as_percent_of_their_mean_size": 14.1}, "CCSD(T) against ωB97M-V": {"on_each_member's_sign": {"agree": 19, "disagree": 0}, "on_each_pair's_order": {"agree": 125, "disagree": 0, "too_close_to_tell": 46}, "mean_difference": 0.0705, "mean_absolute_difference_as_percent_of_the_mean_size": 2.2, "mean_absolute_difference_in_changes_between_members_as_percent_of_their_mean_size": 11.7}}}, {"quantity": "the threshold at 0 K of dissociative ionisation, in eV"}, {"quantity": "the threshold at 0 K of dissociative attachment, with the electron on what remains, in eV", "methods_and_checks": ["A threshold is the least energy that an electron has to bring for the parts at rest, with no barrier or resonance calculated, and a negative one means that the step gives out energy. Single points in PySCF, in a triple-zeta basis with diffuse functions (quadruple zeta for CCSD(T)), on ωB97X-D3(BJ) structures, with a shared spin–orbit shift and, unless the value is vertical, zero-point energy. A member may never have been made. Each ion has the lowest form that any start reached. Other isomers weren't searched for, and may lie lower. Thresholds of attachment aren't checked against measurements."], "members": [{"member": "e⁻ + HCHO → HCO⁻ + H", "ωB97M-V": 3.36, "PBE0-D3(BJ)": 3.38, "r²SCAN-D4": 3.34, "B2GP-PLYP-D3(BJ)": 3.42, "CCSD(T)": 3.42}, {"member": "e⁻ + CH2=C=O → CHCO⁻ + H", "ωB97M-V": 2.29, "PBE0-D3(BJ)": 2.23, "r²SCAN-D4": 2.21, "B2GP-PLYP-D3(BJ)": 2.17, "CCSD(T)": 2.21}, {"member": "e⁻ + MeCHO → CH2CHO⁻ + H", "ωB97M-V": 2.25, "PBE0-D3(BJ)": 2.17, "r²SCAN-D4": 2.12, "B2GP-PLYP-D3(BJ)": 2.2, "CCSD(T)": 2.26}, {"member": "e⁻ + MeCHO → CH3CO⁻ + H", "ωB97M-V": 3.37, "PBE0-D3(BJ)": 3.39, "r²SCAN-D4": 3.34, "B2GP-PLYP-D3(BJ)": 3.38, "CCSD(T)": 3.34}, {"member": "e⁻ + CF3CHO → CF3CO⁻ + H", "ωB97M-V": 2.29, "PBE0-D3(BJ)": 2.41, "r²SCAN-D4": 2.39, "B2GP-PLYP-D3(BJ)": 2.36, "CCSD(T)": 2.35}, {"member": "e⁻ + EtCHO → CH2CH2CHO⁻ + H", "ωB97M-V": 3.69, "PBE0-D3(BJ)": 3.55, "r²SCAN-D4": 3.43, "B2GP-PLYP-D3(BJ)": 3.61, "CCSD(T)": 3.65}, {"member": "e⁻ + EtCHO → CH3CH2CO⁻ + H", "ωB97M-V": 3.37, "PBE0-D3(BJ)": 3.41, "r²SCAN-D4": 3.37, "B2GP-PLYP-D3(BJ)": 3.4, "CCSD(T)": 3.36}, {"member": "e⁻ + EtCHO → CH3CHCHO⁻ + H", "ωB97M-V": 2.25, "PBE0-D3(BJ)": 2.15, "r²SCAN-D4": 2.1, "B2GP-PLYP-D3(BJ)": 2.18, "CCSD(T)": 2.25}, {"member": "e⁻ + nPrCHO → CH3CH2CH2CO⁻ + H", "ωB97M-V": 3.33, "PBE0-D3(BJ)": 3.38, "r²SCAN-D4": 3.33, "B2GP-PLYP-D3(BJ)": 3.36, "CCSD(T)": 3.32}, {"member": "e⁻ + nPrCHO → CH3CH2CHCHO⁻ + H", "ωB97M-V": 2.16, "PBE0-D3(BJ)": 2.08, "r²SCAN-D4": 2.02, "B2GP-PLYP-D3(BJ)": 2.09, "CCSD(T)": 2.16}, {"member": "e⁻ + tBuCHO → (CH3)3CCO⁻ + H", "ωB97M-V": 3.26, "PBE0-D3(BJ)": 3.33, "r²SCAN-D4": 3.27, "B2GP-PLYP-D3(BJ)": 3.31, "CCSD(T)": 3.27}, {"member": "e⁻ + tBuCHO → CH3C(CH2)(CH3)CHO⁻ (rearranged) + H", "note": "CH3C(CH2)(CH3)CHO⁻ has 1 new C–C contact at a bonding distance (1.55 Å). So this value isn't comparable with an intact ion's.", "ωB97M-V": 3.23, "PBE0-D3(BJ)": 3.06, "r²SCAN-D4": 3.06, "B2GP-PLYP-D3(BJ)": 3.25, "CCSD(T)": 3.28}, {"member": "e⁻ + Me2CO → CH3C(O)CH2⁻ + H", "ωB97M-V": 2.4, "PBE0-D3(BJ)": 2.33, "r²SCAN-D4": 2.28, "B2GP-PLYP-D3(BJ)": 2.34, "CCSD(T)": 2.38}, {"member": "e⁻ + CF3COMe → CF3C(O)CH2⁻ + H", "ωB97M-V": 1.51, "PBE0-D3(BJ)": 1.45, "r²SCAN-D4": 1.39, "B2GP-PLYP-D3(BJ)": 1.44, "CCSD(T)": 1.51}, {"member": "e⁻ + EtCOMe → CH3CH2C(O)CH2⁻ + H", "ωB97M-V": 2.36, "PBE0-D3(BJ)": 2.31, "r²SCAN-D4": 2.26, "B2GP-PLYP-D3(BJ)": 2.3, "CCSD(T)": 2.35}, {"member": "e⁻ + EtCOMe → CH3CHC(O)CH3⁻ + H", "ωB97M-V": 2.35, "PBE0-D3(BJ)": 2.27, "r²SCAN-D4": 2.23, "B2GP-PLYP-D3(BJ)": 2.29, "CCSD(T)": 2.34}, {"member": "e⁻ + cyclopentanone → C5H7O⁻ (from the SMILES O=C1[CH]CCC1) + H", "ωB97M-V": 2.34, "PBE0-D3(BJ)": 2.25, "r²SCAN-D4": 2.2, "B2GP-PLYP-D3(BJ)": 2.26, "CCSD(T)": 2.3}, {"member": "e⁻ + cyclohexanone → C6H9O⁻ (from the SMILES O=C1[CH]CCCC1) + H", "ωB97M-V": 2.37, "PBE0-D3(BJ)": 2.29, "r²SCAN-D4": 2.22, "B2GP-PLYP-D3(BJ)": 2.31, "CCSD(T)": 2.35}], "agreement": {"margin": 0.05, "all methods": {"on_each_member's_sign": {"agree": 18, "disagree": 0}, "on_each_pair's_order": {"agree": 116, "disagree": 4, "too_close_to_tell": 33}}, "PBE0-D3(BJ) against ωB97M-V": {"on_each_member's_sign": {"agree": 18, "disagree": 0}, "on_each_pair's_order": {"agree": 122, "disagree": 4, "too_close_to_tell": 27}, "mean_difference": -0.0411, "mean_absolute_difference_as_percent_of_the_mean_size": 2.9, "mean_absolute_difference_in_changes_between_members_as_percent_of_their_mean_size": 12.9}, "r²SCAN-D4 against ωB97M-V": {"on_each_member's_sign": {"agree": 18, "disagree": 0}, "on_each_pair's_order": {"agree": 122, "disagree": 4, "too_close_to_tell": 27}, "mean_difference": -0.09, "mean_absolute_difference_as_percent_of_the_mean_size": 3.8, "mean_absolute_difference_in_changes_between_members_as_percent_of_their_mean_size": 14.2}, "B2GP-PLYP-D3(BJ) against ωB97M-V": {"on_each_member's_sign": {"agree": 18, "disagree": 0}, "on_each_pair's_order": {"agree": 124, "disagree": 2, "too_close_to_tell": 27}, "mean_difference": -0.0283, "mean_absolute_difference_as_percent_of_the_mean_size": 2.2, "mean_absolute_difference_in_changes_between_members_as_percent_of_their_mean_size": 9.8}, "CCSD(T) against ωB97M-V": {"on_each_member's_sign": {"agree": 18, "disagree": 0}, "on_each_pair's_order": {"agree": 120, "disagree": 0, "too_close_to_tell": 33}, "mean_difference": -0.00444, "mean_absolute_difference_as_percent_of_the_mean_size": 1.0, "mean_absolute_difference_in_changes_between_members_as_percent_of_their_mean_size": 5.8}}}]}